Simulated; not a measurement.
{"formula": "Ni3CdN", "space_group": "Pm-3m", "property": "orbital make-up of the electronic states", "method": {"name": "r²SCAN, with Löwdin's projections of the states", "program": "our DFT code", "known_error": "In our tests on 61 crystals, our DFT code and VASP agreed within 0.05 eV on a centre and 1 point on a share nine times in ten, but another choice of orbitals often changes a share by 10 to 60% of itself, and typically moves a centre by 0.1 eV, or by 0.3 for an early metal's d and 0.7 for a metal's p."}, "notes": ["Our DFT code projects the states on free atoms' orbitals, made orthogonal by Löwdin's method, and our own script averages over energy, so counts and shares are approximate.", "A shell's centre is the mean energy of the middle 80% of its filled states, over all its element's atoms, and its marks are the means around their 10% and 90% points. Its count includes its share of the bonds, so a formally empty shell has one too.", "What a shell has below the lowest energy that is counted, as in the 2s bands of N, O and F, is left out, so its count can be short.", "In our tests against measurement (in arXiv:1505.05245 and arXiv:2007.11150), r²SCAN put the d states of Zn and Cd 1.6 to 3.2 eV too high.", "Energies are from the Fermi level, and states are counted down to −12 eV, or −17 for Cd 4d. A shell may have gaps between its marks, so its centre is a mean and needn't be a level. Weight in a distant band can pull a mark far out, and the centre too.", "Densities of states are of both spins, and are converged to about 5%, except beside narrow peaks and in dips. Those at the Fermi level are averaged over about 0.1 eV, so beside a steep edge they take in its tail.", "The rest of the states lies in shells that aren't named, such as most elements' outer s, or in no orbital, as between the atoms. Most metals' empty p shells aren't projected on, so their neighbours' counts and shares take in part of that weight."], "values": {"filled_shells": {"Ni 3d": {"electrons_per_atom": 8.8, "centre_eV": -1.78, "lower_mark_eV": -4.1, "upper_mark_eV": -0.6}, "Cd 4d": {"electrons_per_atom": 10.0, "centre_eV": -9.24, "lower_mark_eV": -9.4, "upper_mark_eV": -8.7}, "N 2p": {"electrons_per_atom": 4.4, "centre_eV": -6.42, "lower_mark_eV": -8.0, "upper_mark_eV": -2.9}}, "states_at_the_fermi_level_per_eV_per_atom": 0.5, "mean_states_per_eV_per_atom_in_ranges_from_the_fermi_level": {"−1.5 to 0 eV": 1.62, "−0.3 to 0 eV": 0.97, "0 to 0.3 eV": 0.45, "0 to 1.5 eV": 0.24}, "shares_at_the_fermi_level_percent": {"Ni 3d": 74, "N 2p": 17, "the rest": 9}, "states_at_the_fermi_level_per_eV_per_atom_of_its_element": {"Ni 3d": 0.62, "Cd 4d": 0.005, "N 2p": 0.43}}, "structure": {"cell": {"a": 3.817}, "sites": [["Ni", "3c", 0, 0.5, 0.5], ["Cd", "1a", 0, 0, 0], ["N", "1b", 0.5, 0.5, 0.5]], "relaxed_in": "r²SCAN", "starting_structure": "a measured one from the Crystallography Open Database"}, "ground_state": {"method": "r²SCAN", "program": "our DFT code", "energy_above_hull_meV_per_atom": 0, "magnetic_order": "none"}, "notes_on_the_results": {"notes": ["Within 1.5 eV of the Fermi level the density of states, per eV and atom and averaged over about 0.1 eV, is highest (3.29) at −1.05 eV. It stays above half of that from −1.23 to −0.78 eV. Within 1.5 eV of the Fermi level it is lowest (0.12) at +0.75 eV."]}, "run_times": {"this_property": ["Our DFT code, r²SCAN single point with density of states (5 atoms, 9×9×9 k-mesh, 17×17×17 k-mesh for the density of states): 8 s on 4 vCPUs (AMD EPYC)."]}}